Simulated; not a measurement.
{"formula": "Pm2TbYN4", "space_group": "P2/m", "property": "relaxed structure and formation energy", "method": {"name": "r²SCAN", "program": "our DFT code", "known_error": "On compounds of trivalent lanthanides with 4f in the core in our tests, it missed measured volumes by 1.5% and five formation enthalpies by 0.1 eV per atom on average. Its competing phases and elements may have used any of our builds. Put on one zero, their energies agreed within 0.13 meV per atom in nine of ten, but about one magnetic run in fifty ended in another state."}, "notes": ["A learned potential took the relaxation's first steps, and DFT finished it. No distortion of lower symmetry was looked for, except any that an order of spins or orbitals brings, so the crystal may be unstable against one.", "The hull is built from a list of measured and predicted phases of these elements, in the same method. Most of those were relaxed by a learned potential and then loosely by DFT, which in a few left the potential's cell as it was.", "The density takes Pm's mass number as 145.", "A label such as Pm1 counts that element's sites, in the structure's order.", "Our list of phases has no other structure of this formula, so none was compared.", "Pm and Tb are calculated as trivalent, with their 4f electrons held in the core, so those moments and levels are left out. Their PAW files are pslibrary's, regenerated with an added f projector that was set by agreement with VASP.", "Holding 4f in the core leaves false steps in formation energy from one lanthanide to the next. The energy above the hull mostly cancels these steps. A frozen 4f shell overstates the lanthanides' contraction. In our r²SCAN tests against measured cells, insulators' volumes were typically 2% too large with Pr or Nd and 1 to 2% too small with Dy to Tm, against 0.5% too large with Y, La or Lu.", "Promethium has no stable isotope, so this crystal is radioactive."], "caution": "Some of these results are doubtful; see the notes after them.", "values": {"formation_energy_eV_per_atom": -1.797, "energy_above_hull_meV_per_atom": 13, "band_gap_eV": 0.26, "gap_is_direct": true, "least_direct_gap_eV": 0.26, "density_g_per_cm3": 7.85, "volume_Å3_per_atom": 15.71, "magnetic_order_without_4f_moments": "none", "dimensions_of_bonding": 3, "is_polar": false, "nearest_neighbours_Å": {"Tb–N": 2.48, "Y–N": 2.48, "Pm–N": 2.53}, "neighbours": {"Pm1": "6 N at 2.53 Å, 6 Pm at 3.54 Å, 4 Tb at 3.54 Å and 2 Y at 3.54 Å [PmN₆ octahedron]", "Pm2": "6 N at 2.53 Å, 6 Pm at 3.54 Å, 4 Y at 3.54 Å and 2 Tb at 3.54 Å [PmN₆ octahedron]", "Tb": "6 N at 2.48 Å, 4 Y at 3.54 Å, 2 Tb at 3.54 Å and 6 Pm at 3.54 Å [TbN₆ octahedron]", "Y": "6 N at 2.48 Å, 4 Tb at 3.54 Å, 2 Y at 3.54 Å and 6 Pm at 3.54 Å [YN₆ octahedron]", "N1": "1 Y at 2.48 Å, 2 Tb at 2.48 Å and 3 Pm at 2.53 Å", "N2": "2 Y at 2.48 Å, 1 Tb at 2.48 Å and 3 Pm at 2.53 Å"}, "lowest_mixture_of_other_formulas": [{"formula": "PmN", "space_group": "Fm-3m", "share_of_atoms": 0.5, "formation_energy_eV_per_atom": -1.671, "structure_is_from": "the Materials Project"}, {"formula": "Tb5YN6", "space_group": "C2/m", "share_of_atoms": 0.25, "formation_energy_eV_per_atom": -1.942, "structure_is_from": "Alexandria"}, {"formula": "TbY5N6", "space_group": "C2/m", "share_of_atoms": 0.25, "formation_energy_eV_per_atom": -1.955, "structure_is_from": "Alexandria"}], "energy_above_that_mixture_meV_per_atom": 13}, "structure": {"cell": {"a": 6.132, "b": 3.541, "c": 6.137, "beta": 109.45}, "sites": [["Pm", "1a", 0, 0, 0], ["Pm", "1e", 0.5, 0.5, 0], ["Tb", "1f", 0, 0.5, 0.5], ["Y", "1g", 0.5, 0, 0.5], ["N", "2m", 0.2478, 0, 0.7421], ["N", "2n", 0.2532, 0.5, 0.2582]], "relaxed_in": "r²SCAN", "before_relaxation": {"source": "a calculated one from the Alexandria database", "space_group": "P2/m", "cell": {"a": 6.15, "b": 3.553, "c": 6.153, "beta": 109.42}, "sites": [["Pm", "1a", 0, 0, 0], ["Pm", "1e", 0.5, 0.5, 0], ["Tb", "1f", 0, 0.5, 0.5], ["Y", "1g", 0.5, 0, 0.5], ["N", "2m", 0.2478, 0, 0.7428], ["N", "2n", 0.2527, 0.5, 0.2574]]}}, "notes_on_the_results": {"notes": ["With a gap as narrow as this crystal's, r²SCAN can put the wrong valley lowest, as it does in Ge.", "Through its 6 N, Pm1 shares edges with 6 Pm, 4 Tb and 2 Y, and corners with 6 Y. Through its 6 N, Pm2 shares edges with 6 Pm, 2 Tb and 4 Y, and corners with 6 Tb. Through its 6 N, Tb shares edges with 6 Pm, 2 Tb and 4 Y, and corners with 6 Pm. Through its 6 N, Y shares edges with 6 Pm, 4 Tb and 2 Y, and corners with 6 Pm.", "The formation energy is relative to double hcp Pm, hcp Tb (taken without spin, though weak 5d moments would lower that metal by about 20 meV per atom in r²SCAN with 4f frozen), hcp Y (ferromagnetic in r²SCAN, unlike the real metal; the moments lower that metal by about 40 meV per Y atom) and N₂ molecules.", "No moments survive from a start with parallel spins.", "The band gap is direct, at Γ. The conduction bands are as low at the zone-boundary point k = (0.5, 0.5, −0.5), to within 0.01 eV. Here k is in the reciprocal axes of the conventional cell.", "In r²SCAN, a gap as narrow as this crystal's is often half the real one, or less."]}, "run_times": {"relaxation_and_ground_state": ["The learned potential PET-OMat, first guess at the structure, which DFT may not use (8 atoms): 10 s on 4 vCPUs (AMD EPYC).", "Our DFT code, r²SCAN single point, 5 runs (8 atoms): from 8 s (96 k-points, spin-polarised, light settings) to 28 s (384 k-points) on 4 vCPUs (Intel Xeon), summing to 84 s.", "Our DFT code, r²SCAN relaxation (8 atoms, 128 k-points, 6 steps): 26 s on 4 vCPUs (Intel Xeon).", "Our DFT code, r²SCAN single point with band energies (8 atoms, 168 k-points, bands at 269 k-points): 9 s on 16 vCPUs (Intel Xeon).", "Our DFT code, r²SCAN single point with band energies (8 atoms, 168 k-points, bands at 12 k-points): 14 s on 4 vCPUs (Intel Xeon).", "Together these used 11 vCPU-minutes."]}}